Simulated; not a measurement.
{"material": "amorphous Ta₈₄Te₁₆ oxide", "family": "optical oxide films and glasses", "design": {"base": "Ta", "second": "Te", "second_percent": 16, "third": null, "third_percent": 0, "fourth": null, "fourth_percent": 0}, "nominal_atomic_percent": {"O": 70.76, "Ta": 24.56, "Te": 4.68}, "method": "One cell of this glass, which learned potentials quenched from the melt and DFT then relaxed. One cell's values scatter about the glass's. Springs kept the hot anions from pairing. So fast a quench leaves more disorder than a real glass has, and the composition may really crystallise or unmix. VASP then calculated the cells in r²SCAN+rVV10 at one k-point, without spin. A cell counts as relaxed if no force is over 0.15 eV/Å. A learned potential proposes how the ions follow a strain or a field, and directions in which it slides are pinned. That can leave one cell's modulus a fifth too high. The moduli are Voigt's averages, an upper bound. Neighbours are counted within 1.32 times the cation's usual distance to its three nearest anions, and their means are over the cations. The mean bond length averages each kind of bond's median. The formation energy is from the elements' crystals and molecules, whose runs had their own cutoff and k-meshes, with no correction. The electrons' responses are plain r²SCAN's. The spectrum is of independent electrons on a finer mesh, with the empty bands raised by HSE06's shift. Tauc's line is fitted where α is 30,000 to 200,000 per cm, and no gap is given where it ends well below the cells' lowest transitions. The index is at 633 nm, from ε∞ in a finite field, with that spectrum's dispersion.", "check_against_measurements": {"summary": "Against measurements on dense films and bulk glasses of oxides and oxynitrides, this method's mean error, and its root-mean-square error in a change, were: density 1% low and 5% (45 cases); Young's modulus 18% low and 21% (29 cases); index 1% high and 3% (34 cases); dielectric constant κ 3% low and 37% (76 cases); Tauc gap 13% low and 23% (31 cases, and 1 with no value). Over amorphous materials of all sorts, they were 1% high and 2% for 50 bond lengths, and 1% high and 13% for 53 coordination numbers. No formation energy or thermal conductivity was compared.", "properties": {"density": {"bar": "met", "least_change_taken_as_resolved": "12%"}, "Young's modulus": {"bar": "missed, with an error in a change of 21% (23% among films), against a bar of 11% and 64% for predicting no change", "least_change_taken_as_resolved": "26%"}, "refractive index": {"bar": "missed, with an error in a change of 4.1% among films, against a bar of 3.5% and 19% for predicting no change", "least_change_taken_as_resolved": "7%"}, "dielectric constant κ": {"bar": "missed, with an error in a change of 37% (45% among films), against a bar of 15% and 90% for predicting no change", "least_change_taken_as_resolved": "57%"}, "Tauc gap": {"bar": "missed, with an error in a change of 23%, against a bar of 9% and 39% for predicting no change", "least_change_taken_as_resolved": "26%"}, "mean bond length": {"bar": "missed, with an error in a change of 2.7% among films, against a bar of 2% and 22% for predicting no change", "least_change_taken_as_resolved": "4%"}, "mean coordination number": {"bar": "missed, with an error in a change of 13% (15% among films), against a bar of 10% and 69% for predicting no change", "least_change_taken_as_resolved": "17%"}}}, "atoms_in_the_cell": {"O": 70, "Ta": 24, "Te": 5}, "density_g_per_cm3": 7.047, "youngs_modulus_gpa": 86.094, "mean_coordination": 5.345, "mean_bond_length_angstrom": 1.953, "formation_energy_ev_per_atom": -2.723, "bulk_modulus_gpa": 60.206, "shear_modulus_gpa": 34.119, "failures": [], "structure_from_the_learned_potential": {"cubic_cell_side_angstrom": 11.412, "positions_angstrom": {"O": [[9.206, 2.459, 2.428], [10.819, 9.602, 0.104], [10.226, 3.049, 8.021], [1.298, 1.493, 5.44], [2.177, 9.046, 0.776], [8.456, 6.86, 7.773], [6.604, 8.401, 7.731], [5.715, 1.95, 5.293], [1.451, 0.289, 2.854], [8.209, 10.786, 0.241], [3.121, 4.825, 8.871], [1.665, 2.157, 8.308], [9.319, 8.935, 2.865], [10.887, 6.913, 11.398], [2.499, 0.049, 11.186], [0.472, 3.024, 3.131], [4.237, 3.081, 7.308], [0.154, 5.738, 8.886], [8.108, 4.691, 0.933], [7.942, 10.444, 6.638], [1.906, 5.282, 11.187], [4.876, 7.193, 9.029], [8.644, 7.936, 0.603], [4.911, 4.769, 5.254], [6.293, 4.809, 7.883], [10.865, 10.491, 5.312], [3.161, 2.263, 1.926], [7.167, 6.39, 10.302], [3.672, 9.835, 9.282], [1.025, 4.176, 6.84], [7.722, 3.779, 5.819], [8.669, 0.571, 9.137], [8.863, 9.308, 9.202], [9.869, 4.699, 3.881], [5.365, 3.597, 0.784], [8.587, 2.406, 10.906], [0.592, 7.951, 5.072], [6.186, 10.65, 9.198], [9.122, 8.246, 5.479], [3.409, 6.855, 4.623], [4.465, 1.386, 9.271], [6.371, 10.821, 4.131], [2.185, 7.778, 9.929], [6.469, 9.349, 1.889], [6.53, 6.65, 1.823], [3.118, 3.073, 10.863], [2.185, 4.849, 2.306], [5.221, 10.868, 6.694], [10.349, 2.717, 5.436], [3.075, 3.173, 4.418], [0.798, 10.191, 9.112], [7.135, 3.855, 3.308], [3.81, 10.919, 2.007], [11.02, 0.692, 7.575], [6.722, 1.655, 7.538], [10.988, 4.573, 1.232], [6.114, 0.82, 1.629], [4.018, 8.457, 6.75], [11.082, 6.844, 2.598], [10.656, 3.607, 10.548], [1.885, 6.852, 7.045], [4.544, 5.007, 2.613], [0.295, 9.299, 2.656], [2.768, 9.243, 3.996], [8.213, 1.27, 4.799], [10.594, 8.891, 7.449], [10.825, 0.688, 10.481], [4.258, 5.844, 0.039], [1.916, 9.92, 6.525], [1.322, 5.324, 4.556]], "Ta": [[6.749, 0.354, 5.702], [2.137, 9.771, 10.354], [6.392, 4.712, 1.897], [9.891, 1.977, 9.525], [2.513, 8.191, 5.633], [8.614, 8.773, 7.296], [3.426, 4.266, 0.906], [3.397, 6.377, 9.849], [3.31, 5.04, 4.102], [0.125, 5.349, 10.739], [3.256, 2.836, 8.879], [10.533, 8.93, 4.412], [6.752, 6.483, 8.547], [8.743, 3.077, 4.432], [9.408, 3.416, 0.881], [0.277, 10.365, 7.21], [5.805, 3.549, 6.326], [5.033, 9.543, 7.938], [9.507, 10.558, 10.441], [10.392, 8.263, 1.404], [1.809, 1.964, 3.675], [0.21, 2.405, 6.781], [0.102, 5.07, 3.123], [2.13, 9.982, 2.439]], "Te": [[6.425, 1.092, 9.328], [4.065, 0.914, 0.783], [0.278, 5.898, 6.956], [7.305, 11.006, 2.373], [6.782, 7.978, 0.501]]}}, "structure_relaxed_by_dft": {"cubic_cell_side_angstrom": 11.286, "positions_angstrom": {"O": [[9.095, 2.345, 2.379], [10.933, 9.444, 11.035], [10.067, 3.146, 7.918], [1.263, 1.348, 5.51], [1.569, 8.475, 0.876], [8.334, 6.749, 7.607], [6.471, 8.308, 7.613], [5.567, 1.932, 5.256], [1.486, 0.335, 2.779], [8.095, 10.995, 0.405], [3.093, 4.736, 8.797], [1.536, 2.084, 8.314], [9.294, 8.429, 2.646], [10.58, 6.679, 11.203], [2.293, 10.788, 0.259], [0.564, 2.952, 3.196], [4.137, 3.008, 7.276], [0.173, 5.619, 8.729], [8.164, 4.621, 0.869], [7.828, 10.401, 6.608], [1.923, 5.235, 11.096], [4.777, 7.195, 8.932], [8.718, 8.462, 0.237], [4.927, 4.77, 5.276], [6.195, 4.728, 7.92], [10.577, 10.472, 5.145], [3.422, 2.223, 2.102], [7.174, 6.462, 10.219], [3.44, 9.626, 9.299], [1.099, 4.139, 6.76], [7.635, 3.729, 5.782], [8.45, 0.461, 9.076], [8.684, 9.21, 9.035], [9.807, 4.702, 3.807], [5.441, 3.631, 0.719], [8.466, 2.457, 10.612], [0.493, 7.871, 4.944], [6.048, 10.47, 9.232], [8.872, 8.225, 5.305], [3.457, 6.827, 4.559], [4.357, 1.272, 9.215], [6.305, 10.604, 4.144], [1.931, 7.575, 9.763], [6.457, 9.365, 1.818], [6.77, 6.731, 1.669], [3.088, 2.988, 10.828], [2.261, 4.728, 2.312], [5.094, 10.785, 6.76], [10.251, 2.711, 5.336], [3.059, 3.173, 4.524], [0.835, 10.203, 8.813], [7.132, 3.93, 3.247], [3.926, 10.709, 2.241], [10.69, 0.769, 7.554], [6.625, 1.652, 7.541], [10.943, 4.407, 1.196], [6.114, 0.974, 1.926], [3.898, 8.466, 6.631], [0.033, 6.753, 2.418], [10.708, 3.366, 10.401], [1.855, 6.846, 6.92], [4.621, 5.043, 2.589], [0.133, 9.49, 2.604], [2.613, 9.085, 3.741], [8.036, 1.272, 4.732], [10.457, 8.838, 7.265], [10.604, 0.578, 10.396], [4.256, 5.847, 0.031], [1.82, 9.908, 6.254], [1.358, 5.311, 4.545]], "Ta": [[6.561, 0.325, 5.714], [1.745, 9.473, 10.27], [6.453, 4.805, 1.815], [9.77, 1.85, 9.294], [2.44, 8.185, 5.448], [8.462, 8.688, 7.163], [3.5, 4.235, 0.906], [3.299, 6.298, 9.734], [3.369, 5.016, 4.094], [0.145, 5.177, 10.571], [3.17, 2.72, 8.844], [10.338, 8.849, 4.268], [6.67, 6.442, 8.457], [8.634, 3.036, 4.352], [9.377, 3.26, 0.804], [0.184, 10.367, 6.973], [5.751, 3.49, 6.343], [4.831, 9.396, 7.991], [9.266, 10.351, 10.42], [10.614, 8.144, 1.259], [1.878, 1.882, 3.787], [0.173, 2.443, 6.738], [0.192, 4.979, 3.071], [2.046, 9.913, 2.15]], "Te": [[6.329, 1.039, 9.322], [4.327, 0.846, 1.114], [0.294, 5.84, 6.805], [7.345, 10.884, 2.476], [6.858, 8.062, 0.347]]}}, "run_times": ["melt and quench on the learned potential PET-MAD-S 1.6 (with VASP's single points, to correct its pressure), 6 runs (96 to 99 atoms): 3,482 to 4,492 s each on 4 vCPUs (Intel Xeon).", "r²SCAN+rVV10 relaxation in VASP, 6 runs (96 to 99 atoms): 386 to 2,611 s each on 16 vCPUs (AMD EPYC, Intel Xeon).", "r²SCAN response to a field in VASP, 4 runs (96 to 99 atoms): 2,263 to 3,132 s each on 16 vCPUs (AMD EPYC, Intel Xeon).", "r²SCAN+rVV10 force constants in VASP, 4 runs (96 to 99 atoms): 706 to 883 s each on 16 vCPUs (AMD EPYC).", "r²SCAN+rVV10 elastic constants in VASP, 6 runs (96 to 99 atoms): 774 to 1,881 s each on 16 vCPUs (AMD EPYC, Intel Xeon).", "HSE06 levels in VASP, 4 runs (96 to 99 atoms): 317 to 397 s each on 16 vCPUs (AMD EPYC, Intel Xeon).", "r²SCAN optical spectrum in VASP, 4 runs (96 to 99 atoms): 502 to 1,079 s each on 16 vCPUs (AMD EPYC, Intel Xeon)."]}